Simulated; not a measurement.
{"formula": "Li2GaAlSe4", "space_group": "I-4", "property": "effective masses", "method": {"name": "r²SCAN without spin–orbit coupling or phonons, as the bare bands' conductivity masses, averaged over each edge's carriers at 300 K", "program": "The DFT code and BoltzTraP2 26.3.1", "known_error": "In our tests against HSE06 with spin–orbit coupling, r²SCAN's mean masses were 8% off for the electrons of 12 semiconductors and 13% off for the holes of nine, which were mostly too light."}, "notes": ["A carrier's mass is the harmonic mean over directions.", "The distance to the next band is the least at one k-point, among the states within 0.1 eV of the edge.", "The remaining notes are on the crystal's structure and ground state.", "The gap in r²SCAN is typically 20 to 30% too narrow, by our tests."], "structure": {"cell": {"a": 5.876, "c": 10.784}, "sites": [["Li", "2a", 0, 0, 0], ["Li", "2c", 0, 0.5, 0.25], ["Ga", "2b", 0, 0, 0.5], ["Al", "2d", 0, 0.5, 0.75], ["Se", "8g", 0.2289, 0.2508, 0.6262]], "relaxed_in": "r²SCAN", "starting_structure": "a calculated one from the Open Quantum Materials Database"}, "values": {"electron_mass_mₑ": 0.35, "electron_masses_by_direction_mₑ": {"in the ab plane": 0.34, "along c": 0.38}, "electron_density_of_states_mass_mₑ": 0.34, "effective_density_of_conduction_states_at_300_K_per_cm3": 4.9e+18, "conduction_bottom_at": "Γ", "distance_to_the_next_conduction_band_eV": 0.35, "hole_mass_mₑ": 0.92, "hole_masses_by_direction_mₑ": {"in the ab plane": 1.1, "along c": 0.72}, "hole_density_of_states_mass_mₑ": 0.94, "effective_density_of_valence_states_at_300_K_per_cm3": 2.3e+19, "valence_top_at": "Γ", "distance_to_the_next_valence_band_eV": 0.13}, "ground_state": {"method": "r²SCAN", "program": "dft", "energy_above_hull_meV_per_atom": 1, "magnetic_order": "none"}, "run_times": {"this_property": ["r²SCAN single point with band energies, 2 runs (8 atoms, 4×4×4 k-mesh): 13 s (bands at 48 k-points) and 30 s (bands at 84 k-points) on 4 vCPUs (Intel Xeon).", "r²SCAN single point with band energies, 4 runs (8 atoms, 4×4×4 k-mesh): from 6 s (bands at 266 k-points) to 12 s (bands at 320 k-points) on 16 vCPUs (AMD EPYC), summing to 38 s.", "BoltzTraP2, band interpolation and Boltzmann transport (8 atoms, 5 bands, 652 irreducible k-points): 27 s on 4 vCPUs (AMD EPYC).", "Together these used 15 vCPU-minutes."]}}